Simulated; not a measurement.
{"formula": "GeSeCl2", "space_group": "Pnna", "property": "relaxed structure and formation energy", "method": {"name": "r²SCAN+rVV10", "program": "dft", "known_error": "On crystals of molecules or chains in our tests, it missed measured formation enthalpies by 0.07 eV per atom and volumes by 3% on average. Its competing phases and elements may have used any of our builds. Put on one zero, their energies agreed within 0.13 meV per atom in nine of ten, but about one magnetic run in fifty ended in another state."}, "notes": ["The hull is built from a list of measured and predicted phases of these elements, in the same method. Most of those were relaxed by a learned potential and then loosely by DFT, which in a few left the potential's cell as it was.", "The formation energy is relative to diamond Ge, trigonal Se and Cl₂ molecules.", "Our list of phases has no other structure of this formula, so none was compared.", "The gap of a halide in r²SCAN+rVV10 is typically 25 to 35% too narrow, by our tests."], "structure": {"cell": {"a": 5.68, "b": 5.368, "c": 15.02}, "sites": [["Ge", "4c", 0.25, 0, 0.1702], ["Se", "4d", -0.0158, 0.25, 0.25], ["Cl", "8e", 0.0241, 0.7192, 0.4127]], "relaxed_in": "r²SCAN+rVV10", "before_relaxation": {"source": "a calculated one from the Alexandria database", "space_group": "Pnna", "cell": {"a": 6.454, "b": 5.731, "c": 16.544}, "sites": [["Ge", "4c", 0.25, 0, 0.1786], ["Se", "4d", 0.0197, 0.25, 0.25], ["Cl", "8e", 0.0365, 0.69, 0.3975]]}}, "values": {"formation_energy_eV_per_atom": -0.821, "energy_above_hull_meV_per_atom": 14, "cohesive_energy_eV_per_atom": 3.17, "band_gap_eV": 2.72, "gap_is_direct": true, "least_direct_gap_eV": 2.72, "density_g_per_cm3": 3.23, "volume_Å3_per_atom": 28.63, "magnetic_order": "none", "dimensions_of_bonding": 1, "is_polar": false, "nearest_neighbours_Å": {"Ge–Cl": 2.14, "Ge–Se": 2.35}, "neighbours": {"Ge": "2 Cl at 2.14 Å and 2 Se at 2.35 Å [GeCl₂Se₂ tetrahedron, angles 103 to 119°]", "Se": "2 Ge at 2.35 Å (100° apart)", "Cl": "1 Ge at 2.14 Å"}, "shortest_distances_of_other_pairs_Å": {"Ge–Ge": 3.6}, "lowest_mixture_of_other_formulas": [{"formula": "GeCl4", "space_group": "P2_1/c", "share_of_atoms": 0.625, "formation_energy_eV_per_atom": -1.155, "structure_is_from": "the Materials Project"}, {"formula": "GeSe2", "space_group": "I-42d", "share_of_atoms": 0.375, "formation_energy_eV_per_atom": -0.301, "structure_is_from": "the Materials Project"}], "energy_above_that_mixture_meV_per_atom": 14}, "notes_on_the_results": {"notes": ["DFT reaches this structure both by itself and after a learned potential has taken the relaxation's first steps. No distortion of lower symmetry was looked for, except any that an order of spins or orbitals brings, so the crystal may be unstable against one.", "Through its 2 Se and 2 Cl, Ge shares corners with 2 Ge (Ge–Se–Ge 100°).", "The strongest bonds, judged by their lengths, form chains, and the shortest contact between those is Cl–Cl at 3.53 Å.", "No moments survive from a start with parallel spins.", "The band gap is direct, at a point near k = (0.5, 0.48, 0.5). Here k is in the reciprocal axes of the conventional cell."]}, "run_times": {"relaxation_and_ground_state": ["The learned potential PET-MAD, first guess at the structure, which DFT may not use (16 atoms): 13 s on 4 vCPUs (Intel Xeon).", "r²SCAN+rVV10 single point, 2 runs (16 atoms, 18 k-points, spin-polarised): 21 to 24 s each on 4 vCPUs (Intel Xeon 6975P-C).", "r²SCAN+rVV10 relaxation, 4 runs (16 atoms): from 20 s (18 k-points, 6 steps) to 34 s (18 k-points, 9 steps) on 4 vCPUs (AMD EPYC), summing to 1.8 min.", "r²SCAN+rVV10 single point with band energies (16 atoms, 18 k-points, bands at 48 k-points): 11 s on 16 vCPUs (AMD EPYC).", "r²SCAN+rVV10 single point with band energies, 3 runs (16 atoms, 18 k-points): from 13 s (bands at 20 k-points) to 24 s (bands at 27 k-points) on 4 vCPUs, summing to 56 s.", "Together these used 18 vCPU-minutes."]}}